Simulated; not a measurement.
{"material": "amorphous SiO₂/largely crystalline HfO₂ with an oxide layer of 50% Na and 50% Ti", "family": "dipole layers between amorphous silica and largely crystalline hafnia", "design": {"dopant": "Ti", "codopant": "Na", "share": 50}, "added_cations_1e14_per_cm2": {"Na": 3.63, "Ti": 3.63}, "method": "Learned potentials made this structure. NEP89 quenched the two films, and PET-MAD relaxed them, and then, with every mass set to 25 u, melted the middle of the stack at 5000 K, held it at 3200 K for 4.5 ps, cooled it to 1400 K in 9 ps and then to 100 K, and relaxed it. r²SCAN at 500 eV (PAW, Γ point, dipole correction) then relaxed it for up to 12 steps, towards 0.12 eV/Å. Atoms tagged 0 stayed where the potentials put them, and those tagged 2 moved as one body. The undoped stacks' and crystalline oxides' values were calculated beforehand in the DFT code, with the same PAW files. A threshold shift is the vacuum step of a blank, which is the same stack with a layer of HfO₂, less this stack's.", "check_against_measurements": "This method missed its check: for six elements, differences between mean shifts were 0.32 V off, where 0.25 was allowed and predicting no change gives 0.44. That supports a large change's direction, and not its size. The other quantities are unchecked. No measured shift was compared for Na. Measured with Ti alone, in other stacks: about +0.25 V for 1 nm of its oxide (Maeng et al., Applied Physics Letters 96, 082905, 2010).", "limits": "There is no silicon channel, gate metal or fixed charge, and the layer was put at the interface by hand. The potentials have no explicit long-range electrostatics. PET-MAD's energies favour large dipoles more than r²SCAN's do, so it probably exaggerates differences between layers. The slab's free faces can set its gap. The melt's height is fixed by an assumed volume for each oxide, which the added thickness mostly repeats.", "note": "This is one small glass. Its step scatters from glass to glass by 0.6 to 1.2 V, depending on the layer, so only the mean of many is a prediction. A state's shares are as the DFT code divides it among the atoms, and another division would give other shares.", "zero_of_the_shifts": "The blank only adds HfO₂ to HfO₂, which should shift nothing, yet its vacuum step lies 0.26 ± 0.05 V from that of the stack with no layer, for an unknown cause. So the zero of these shifts is unsure by about that much, and those from the blank were mostly more negative than the measured ones.", "threshold_shift_of_all_cells_V": {"mean": -0.97, "standard_error": 0.075, "cells": 127, "mean_from_the_stack_with_no_layer": -0.704}, "r2SCAN": {"vacuum_step_hafnia_less_silica_eV": -1.594, "slab_gap_eV": 2.406, "highest_filled_state_shares": {"Si": 0.03, "O": 0.95, "Hf": 0.0, "Ti": 0.0, "Na": 0.02}, "lowest_empty_state_shares": {"Si": 0.0, "O": 0.19, "Hf": 0.04, "Ti": 0.76, "Na": 0.0}, "threshold_shift_V": 0.433, "largest_force_left_eV_per_angstrom": 0.093, "dopants": {"Na": {"effective_coordination_number": 3.98, "oxygen_bond_angstrom": 2.366, "share_of_its_oxygens_on_Si": 0.67, "share_of_its_oxygens_on_Hf": 0.4}, "Ti": {"effective_coordination_number": 4.57, "oxygen_bond_angstrom": 1.897, "share_of_its_oxygens_on_Si": 0.21, "share_of_its_oxygens_on_Hf": 0.79}}, "Si_O_Si_bridges": 44, "oxygens_on_one_Si": 9, "O_O_bonds": 0}, "structure_from_the_learned_potentials": {"cell_angstrom": [10.5, 10.5, 29.0], "elements": "Si Si O O Si O Si O Si Si O O O O O O Si O O Si O O Si O O O O O Si O O O O Si O O Si Si O O Si O Si Si O O Si Si O O O O O O Si O O O O O O O Si O O Si O Si Si O O Si O O O O O O Hf O Hf O O O Hf O O O O O O O Hf O O Hf O O O Hf O Hf Hf Hf Hf O Hf O Hf Hf O Hf O O O O O Hf O O Hf Hf O O Hf Hf O O O O O O O O O Hf Hf O O O Hf O Hf Hf O Ti O Na O O O O O Ti O O Na O Ti Na Ti Na", "tags": "010100001110000111011110010011111110011000011100010101100011100111101110222111122111211111221222111121221221211221212112212121111211122211211112111111111111111111", "positions_angstrom": [[4.026, 0.804, 6.24], [7.041, 7.049, 14.797], [7.85, 9.579, 5.393], [8.875, 8.164, 12.039], [6.425, 9.243, 6.151], [7.815, 1.216, 8.607], [9.622, 6.257, 6.069], [5.628, 2.714, 8.887], [7.281, 0.592, 14.204], [2.77, 2.277, 10.963], [0.628, 5.751, 11.783], [0.784, 2.546, 5.548], [5.471, 4.987, 5.6], [0.204, 5.222, 5.368], [9.85, 6.064, 7.687], [7.647, 6.643, 10.099], [7.111, 2.467, 9.415], [2.136, 9.763, 9.509], [6.724, 6.075, 7.661], [6.983, 5.474, 9.157], [10.417, 4.313, 9.811], [3.517, 3.69, 10.297], [0.392, 4.154, 11.36], [9.876, 7.841, 5.722], [8.093, 5.905, 5.559], [6.968, 0.442, 15.735], [2.8, 4.302, 5.488], [1.184, 4.244, 7.561], [8.623, 7.88, 10.46], [9.802, 0.322, 12.169], [1.555, 6.252, 9.353], [2.203, 1.905, 9.447], [4.238, 1.938, 11.786], [4.61, 3.982, 9.202], [5.534, 5.192, 9.803], [3.598, 0.368, 7.773], [8.024, 10.09, 8.517], [0.899, 6.988, 10.666], [6.002, 0.828, 13.212], [4.524, 2.376, 6.083], [1.084, 0.961, 5.852], [5.212, 10.276, 5.767], [9.383, 9.387, 5.963], [9.409, 9.406, 12.951], [7.22, 5.853, 13.72], [6.916, 1.933, 10.953], [1.238, 4.073, 5.949], [2.177, 0.593, 8.562], [4.113, 4.438, 7.74], [7.766, 3.992, 9.23], [6.049, 7.687, 5.752], [0.051, 8.986, 14.02], [2.629, 0.649, 5.371], [8.076, 9.322, 9.939], [9.833, 1.758, 12.948], [6.734, 9.429, 7.753], [9.28, 9.691, 7.568], [1.032, 0.646, 7.439], [9.698, 3.29, 12.236], [1.622, 3.202, 11.737], [1.516, 8.251, 11.467], [10.432, 10.447, 5.27], [4.257, 4.004, 6.183], [0.498, 1.698, 14.054], [10.065, 7.517, 9.912], [2.48, 9.666, 11.115], [2.138, 0.702, 11.633], [0.467, 5.274, 8.581], [5.798, 2.106, 12.151], [5.909, 8.179, 14.406], [3.802, 9.224, 11.856], [6.55, 6.152, 6.066], [5.452, 10.07, 22.918], [7.917, 8.651, 21.575], [2.902, 10.194, 23.031], [9.025, 1.519, 17.174], [9.375, 3.362, 18.961], [0.139, 1.49, 21.01], [2.477, 6.496, 17.284], [10.425, 10.222, 23.074], [9.753, 1.648, 22.721], [3.236, 8.478, 17.499], [1.093, 1.608, 17.16], [3.745, 4.775, 17.299], [9.52, 4.985, 22.588], [3.594, 6.954, 15.532], [1.518, 2.94, 19.301], [6.642, 1.932, 18.04], [1.237, 10.309, 19.284], [0.229, 5.066, 20.937], [3.013, 6.852, 22.959], [7.942, 4.799, 21.404], [4.957, 1.525, 19.006], [0.517, 3.31, 22.868], [8.386, 6.677, 23.049], [6.673, 10.256, 21.348], [1.167, 7.013, 19.042], [0.845, 6.985, 15.955], [5.409, 5.172, 20.992], [7.791, 3.986, 14.039], [5.481, 1.595, 21.112], [4.826, 8.518, 18.924], [4.156, 8.534, 22.469], [1.846, 3.306, 21.342], [7.611, 0.046, 17.638], [2.669, 8.561, 21.055], [1.558, 10.257, 21.425], [6.43, 6.432, 16.178], [4.208, 1.348, 22.722], [10.363, 1.571, 18.848], [9.132, 6.947, 19.324], [9.579, 8.326, 22.626], [0.326, 6.737, 22.93], [3.861, 6.7, 18.956], [2.747, 5.099, 21.114], [8.971, 5.342, 17.311], [5.734, 2.038, 23.73], [5.006, 5.066, 19.001], [3.85, 10.326, 19.018], [8.604, 3.257, 23.43], [6.882, 6.626, 21.532], [10.268, 5.253, 18.885], [7.992, 1.167, 22.0], [1.268, 4.831, 17.648], [4.276, 5.235, 22.623], [7.637, 6.764, 17.78], [5.881, 8.83, 17.235], [9.109, 10.424, 19.182], [0.163, 8.548, 21.016], [3.433, 3.312, 22.792], [6.398, 10.27, 19.325], [6.756, 4.698, 18.237], [3.613, 1.697, 17.397], [5.505, 7.064, 22.906], [2.686, 1.443, 21.2], [1.64, 6.761, 21.361], [8.026, 3.403, 17.238], [5.326, 8.612, 20.894], [5.965, 4.59, 23.41], [4.104, 3.304, 19.334], [2.486, 10.389, 17.416], [6.819, 3.603, 15.619], [10.265, 8.71, 18.866], [6.794, 3.104, 22.49], [2.079, 3.407, 15.695], [2.58, 3.288, 17.693], [3.522, 9.935, 15.529], [2.13, 7.633, 13.678], [0.613, 9.347, 17.028], [8.027, 9.771, 13.697], [8.344, 1.816, 13.736], [8.564, 7.494, 15.136], [9.461, 3.642, 15.398], [4.577, 8.48, 15.789], [6.427, 6.998, 19.38], [6.207, 3.441, 12.926], [5.885, 8.93, 12.233], [8.712, 8.607, 17.383], [10.162, 8.246, 15.734], [3.495, 0.498, 13.511], [0.514, 2.638, 15.63], [4.818, 4.805, 15.281]]}, "structure_after_r2SCAN": {"cell_angstrom": [10.5, 10.5, 29.0], "elements": "Si Si O O Si O Si O Si Si O O O O O O Si O O Si O O Si O O O O O Si O O O O Si O O Si Si O O Si O Si Si O O Si Si O O O O O O Si O O O O O O O Si O O Si O Si Si O O Si O O O O O O Hf O Hf O O O Hf O O O O O O O Hf O O Hf O O O Hf O Hf Hf Hf Hf O Hf O Hf Hf O Hf O O O O O Hf O O Hf Hf O O Hf Hf O O O O O O O O O Hf Hf O O O Hf O Hf Hf O Ti O Na O O O O O Ti O O Na O Ti Na Ti Na", "tags": "010100001110000111011110010011111110011000011100010101100011100111101110222111122111211111221222111121221221211221212112212121111211122211211112111111111111111111", "positions_angstrom": [[4.026, 0.804, 6.24], [6.737, 7.357, 14.887], [7.85, 9.579, 5.393], [8.861, 8.287, 12.054], [6.425, 9.243, 6.151], [7.815, 1.216, 8.607], [9.622, 6.257, 6.069], [5.628, 2.714, 8.887], [7.175, 0.818, 14.187], [2.732, 2.34, 10.932], [0.631, 5.832, 11.787], [0.784, 2.546, 5.548], [5.471, 4.987, 5.6], [0.204, 5.222, 5.368], [9.85, 6.064, 7.687], [7.708, 6.641, 10.104], [7.112, 2.471, 9.417], [2.098, 9.773, 9.506], [6.724, 6.075, 7.661], [7.004, 5.48, 9.156], [10.395, 4.36, 9.818], [3.454, 3.761, 10.239], [0.37, 4.238, 11.364], [9.876, 7.841, 5.722], [8.093, 5.905, 5.559], [6.985, 0.616, 15.732], [2.8, 4.302, 5.488], [1.184, 4.244, 7.561], [8.637, 7.918, 10.475], [9.718, 0.54, 12.204], [1.546, 6.278, 9.343], [2.19, 1.919, 9.426], [4.201, 2.074, 11.746], [4.614, 3.996, 9.198], [5.558, 5.189, 9.807], [3.598, 0.368, 7.773], [8.024, 10.09, 8.517], [0.943, 7.052, 10.656], [5.852, 1.158, 13.328], [4.524, 2.376, 6.083], [1.084, 0.961, 5.852], [5.212, 10.276, 5.767], [9.383, 9.387, 5.963], [9.231, 9.622, 12.911], [7.064, 6.205, 13.79], [6.888, 1.977, 10.974], [1.238, 4.073, 5.949], [2.177, 0.593, 8.562], [4.113, 4.438, 7.74], [7.775, 3.991, 9.222], [6.049, 7.687, 5.752], [-0.232, 9.241, 14.094], [2.629, 0.649, 5.371], [8.068, 9.342, 9.943], [9.728, 1.973, 12.995], [6.734, 9.429, 7.753], [9.28, 9.691, 7.568], [1.032, 0.646, 7.439], [9.641, 3.468, 12.24], [1.577, 3.252, 11.722], [1.602, 8.277, 11.495], [10.432, 10.447, 5.27], [4.257, 4.004, 6.183], [0.357, 1.983, 14.141], [10.1, 7.618, 9.951], [2.51, 9.725, 11.095], [2.119, 0.752, 11.624], [0.467, 5.274, 8.581], [5.747, 2.301, 12.122], [5.621, 8.482, 14.45], [3.908, 9.388, 11.718], [6.55, 6.152, 6.066], [5.226, 10.571, 22.945], [7.692, 9.152, 21.602], [2.676, 10.695, 23.058], [8.82, 2.018, 17.216], [9.146, 3.849, 18.985], [-0.083, 2.002, 21.043], [2.226, 6.958, 17.372], [10.199, 10.722, 23.101], [9.528, 2.148, 22.748], [2.978, 8.938, 17.553], [0.879, 2.068, 17.202], [3.496, 5.247, 17.356], [9.295, 5.485, 22.615], [3.251, 7.375, 15.582], [1.305, 3.404, 19.337], [6.403, 2.377, 17.985], [1.022, 10.8, 19.323], [-0.003, 5.561, 20.962], [2.788, 7.352, 22.986], [7.716, 5.3, 21.431], [4.74, 2.007, 19.01], [0.291, 3.811, 22.895], [8.161, 7.178, 23.076], [6.448, 10.756, 21.375], [0.916, 7.516, 19.1], [0.513, 7.406, 16.094], [5.192, 5.658, 21.023], [7.623, 4.305, 14.008], [5.256, 2.096, 21.139], [4.593, 8.971, 18.951], [3.931, 9.034, 22.496], [1.621, 3.807, 21.369], [7.458, 0.546, 17.698], [2.444, 9.061, 21.082], [1.332, 10.758, 21.452], [6.094, 6.701, 16.233], [3.983, 1.848, 22.749], [10.155, 2.07, 18.891], [8.859, 7.438, 19.353], [9.353, 8.827, 22.653], [0.101, 7.238, 22.957], [3.61, 7.168, 19.02], [2.521, 5.599, 21.141], [8.708, 5.821, 17.319], [5.508, 2.538, 23.757], [4.787, 5.543, 19.034], [3.643, 10.811, 19.01], [8.378, 3.758, 23.457], [6.657, 7.126, 21.558], [9.975, 5.753, 18.922], [7.767, 1.668, 22.027], [1.027, 5.31, 17.751], [4.05, 5.735, 22.65], [7.383, 7.292, 17.732], [5.648, 9.123, 17.248], [8.902, 10.939, 19.249], [-0.064, 9.038, 21.052], [3.207, 3.812, 22.819], [6.174, 10.75, 19.338], [6.527, 5.105, 18.3], [3.392, 2.196, 17.413], [5.279, 7.564, 22.932], [2.461, 1.943, 21.227], [1.414, 7.262, 21.388], [7.784, 3.888, 17.247], [5.106, 9.104, 20.923], [5.739, 5.091, 23.437], [3.886, 3.778, 19.377], [2.279, 10.865, 17.426], [6.625, 3.945, 15.576], [10.052, 9.197, 18.93], [6.568, 3.605, 22.517], [1.81, 3.906, 15.738], [2.34, 3.768, 17.742], [3.344, 10.387, 15.596], [1.597, 7.516, 13.818], [0.38, 9.823, 17.062], [7.77, 9.987, 13.496], [8.246, 2.037, 13.776], [8.172, 7.915, 15.416], [9.266, 4.057, 15.36], [4.301, 8.863, 15.821], [6.182, 7.46, 19.379], [6.184, 3.702, 12.77], [5.917, 9.008, 12.193], [8.513, 9.118, 17.489], [9.874, 8.69, 15.855], [3.538, 0.592, 13.427], [0.298, 3.041, 15.645], [4.55, 5.118, 15.367]]}, "run_times": ["melt and quench of 2 cells with the learned potential PET-MAD, 64 runs (162 atoms): 1,758 to 5,861 s each on 4 vCPUs (AMD EPYC, Intel Xeon).", "r²SCAN relaxation, 127 runs (162 atoms): 90 to 885 s each on 16 vCPUs (AMD EPYC, Intel Xeon).", "HSE06 single point, 4 runs (162 atoms): 445 to 780 s each on 16 vCPUs (AMD EPYC, Intel Xeon)."]}